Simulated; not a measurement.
{"formula": "YF3", "space_group": "P6_3cm", "property": "Pockels effect", "method": {"name": "r²SCAN perturbation theory for χ⁽²⁾, the Raman tensors, the Born charges and the vibrations at Γ, in a clamped cell at 0 K and at low optical frequency", "program": "The DFT code, with our own scripts for combining those by Veithen, Gonze and Ghosez's formula", "known_error": "In our tests of χ⁽²⁾, from which the electrons' part follows, on 17 crystals with gaps over 1.5 eV in r²SCAN, a main entry was typically 15% from the one measured with infrared light and at worst 3 times it, in NaNO₂, and small entries were far rougher."}, "notes": ["The electrons' response keeps r²SCAN's own gap, which is about 8.5 eV on its k-mesh, though a mesh can miss the band edges. The electrons' part of r doesn't rest on the vibrations, and is given for its own best directions.", "The remaining notes are on the crystal's structure and ground state.", "The gap of a halide in r²SCAN is typically 25 to 35% too narrow, by our tests."], "structure": {"cell": {"a": 6.763, "c": 6.949}, "sites": [["Y", "6c", 0.3245, 0, 0], ["F", "2a", 0, 0, 0.0734], ["F", "4b", "1/3", "2/3", 0.4561], ["F", "6c", 0.2716, 0, 0.3311], ["F", "6c", 0.3852, 0, 0.6737]], "relaxed_in": "r²SCAN", "starting_structure": "a guess, made by putting other elements into another crystal's structure, and relaxing or resizing it with learned potentials"}, "values": {"largest_r_pm_per_V": null, "largest_n3r_pm_per_V": null, "largest_n3r_over_the_permittivity_along_the_field_pm_per_V": null, "largest_electrons_part_pm_per_V": 0.01, "refractive_indices_for_light_polarised": {"across c": 1.634, "along c": 1.623}}, "measured": ["Measured on YF3 (Pnma): refractive index 1.46 (at 2500 nm)."], "ground_state": {"method": "r²SCAN", "program": "dft", "energy_above_hull_meV_per_atom": 29, "magnetic_order": "none"}, "notes_on_the_results": {"notes": ["No r is given. A vibration at Γ is imaginary, at 49i cm⁻¹, so in r²SCAN the crystal would distort, unless zero-point motion or heat holds it. The ions' response is given only at a minimum. That vibration's kinetic energy is 77% F and 23% Y. Moving the atoms along the vibration at 49i cm⁻¹ would lower the space group to P3c1.", "The remaining notes are on the crystal's structure and ground state.", "The crystal lies 29 meV per atom above another structure of this formula, a measured one (COD 4124705) in space group Pnma."]}, "run_times": {"this_property": ["r²SCAN DFPT Raman tensors and χ⁽²⁾ with their ground state (24 atoms, 3×3×3 k-mesh, further k-points of its own for the field's response): 53 s on 16 vCPUs (Intel Xeon).", "r²SCAN DFPT Γ-point phonons, permittivity and Born charges with their ground state (24 atoms, 4×4×4 k-mesh, further k-points of its own for the field's response): 95 s on 16 vCPUs (Intel Xeon).", "Together these used 39 vCPU-minutes."]}}